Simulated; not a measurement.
{"formula": "Sc5Hf", "space_group": "C2/m", "property": "orbital make-up of the electronic states", "method": {"name": "r²SCAN, with Löwdin's projections of the states", "program": "our DFT code", "known_error": "In our tests on 61 crystals, our DFT code and VASP agreed within 0.05 eV on a centre and 1 point on a share nine times in ten, but another choice of orbitals often changes a share by 10 to 60% of itself, and typically moves a centre by 0.1 eV, or by 0.3 for an early metal's d and 0.7 for a metal's p."}, "notes": ["Our DFT code projects the states on free atoms' orbitals, made orthogonal by Löwdin's method, and our own script averages over energy, so counts and shares are approximate.", "A shell's centre is the mean energy of the middle 80% of its filled states, over all its element's atoms, and its marks are the means around their 10% and 90% points. Its count includes its share of the bonds, so a formally empty shell has one too.", "Energies are from the Fermi level, and states are counted down to −17 eV. A shell may have gaps between its marks, so its centre is a mean and needn't be a level. Weight in a distant band can pull a mark far out, and the centre too.", "Densities of states are of both spins, and are converged to about 5%, except beside narrow peaks and in dips. Those at the Fermi level are averaged over about 0.1 eV, so beside a steep edge they take in its tail.", "The rest of the states lies in shells that aren't named, such as most elements' outer s, or in no orbital, as between the atoms. Most metals' empty p shells aren't projected on, so their neighbours' counts and shares take in part of that weight.", "The d shell of Sc is wide enough to take in part of the neighbours' states, so its weight in the filled states and at the Fermi level can be too high.", "These states are calculated without spin–orbit coupling, which would split Hf 5d."], "caution": "The crystal's structure or ground state is in some doubt; see the notes after the results.", "values": {"filled_shells": {"Sc 3d": {"electrons_per_atom": 1.8, "centre_eV": -0.93, "lower_mark_eV": -2.2, "upper_mark_eV": -0.2}, "Hf 5d": {"electrons_per_atom": 3.2, "centre_eV": -0.95, "lower_mark_eV": -2.1, "upper_mark_eV": -0.2}}, "states_at_the_fermi_level_per_eV_per_atom": 1.28, "mean_states_per_eV_per_atom_in_ranges_from_the_fermi_level": {"−1.5 to 0 eV": 1.22, "−0.3 to 0 eV": 1.52, "0 to 0.3 eV": 1.04, "0 to 1.5 eV": 1.48}, "shares_at_the_fermi_level_percent": {"Sc 3d": 61, "Hf 5d": 21, "the rest": 18}, "states_at_the_fermi_level_per_eV_per_atom_of_its_element": {"Sc 3d": 0.94, "Hf 5d": 1.59}}, "structure": {"cell": {"a": 5.642, "b": 9.775, "c": 5.654, "beta": 109.3}, "sites": [["Sc", "2a", 0, 0, 0], ["Sc", "4g", 0, 0.3367, 0], ["Sc", "4h", 0, 0.1667, 0.5], ["Hf", "2d", 0, 0.5, 0.5]], "relaxed_in": "r²SCAN", "starting_structure": "a calculated one from the Alexandria database"}, "ground_state": {"method": "r²SCAN", "program": "our DFT code", "energy_above_hull_meV_per_atom": 103, "magnetic_order": "antiferromagnetic"}, "notes_on_the_results": {"notes": ["Within 1.5 eV of the Fermi level the density of states, per eV and atom and averaged over about 0.1 eV, is highest (1.83) at +0.80 eV. Within 1.5 eV of the Fermi level it is lowest (0.80) at −1.45 eV.", "The remaining notes are on the crystal's structure and ground state.", "Another structure of this formula, one from Alexandria in space group Amm2, lies 71 meV per atom below the crystal.", "Only some starts reach its moments, and DFT often gives such a metal moments that the real one lacks, so this one's may not be real."]}, "run_times": {"this_property": ["Our DFT code, r²SCAN single point with density of states, 2 runs (12 atoms, 256 k-points, 1,176-point k-mesh for the density of states, spin-polarised): 4.5 to 7.2 min each on 16 vCPUs (Intel Xeon)."]}}